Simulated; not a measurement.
{"formula": "MnNb3O6", "space_group": "C2/m", "property": "surface energy and band edges", "of": {"face": "(0 0 1)", "termination": "half a plane of Mn, with half a plane of O at 1.08 Å, 2 O at 1.20 Å, half a plane of Mn at 2.15 Å and 2 Nb at 2.43 Å beneath it as cut"}, "method": {"name": "r²SCAN on a slab", "program": "dft"}, "notes": ["Those differ slightly, which adds to the error of any difference between the runs, and can by itself fail a check.", "The cut isn't flat, but goes round some atoms.", "The slab is bare and stoichiometric. A learned potential (PET-OMat) chose its cut and starting positions, from which r²SCAN relaxed it, with its middle held.", "The remaining notes are on the crystal's structure and ground state.", "r²SCAN can choose the wrong magnetic order, or give one to a crystal that really has none."], "caution": "Some of these results are doubtful; see the notes after them.", "structure": {"cell": {"a": 9.658, "b": 10.143, "c": 6.545, "beta": 132.62}, "sites": [["Mn", "4i", 0.0276, 0, 0.2765], ["Nb", "4i", 0.4994, 0, 0.1971], ["Nb", "8j", 0.2217, 0.2761, 0.2192], ["O", "4g", 0, 0.1493, 0], ["O", "4h", 0, 0.1453, 0.5], ["O", "8j", 0.1899, 0.3633, 0.9121], ["O", "8j", 0.199, 0.3665, 0.4739]], "relaxed_in": "r²SCAN", "starting_structure": "a measured one from the Crystallography Open Database", "slab": {"atoms": 200, "thickness_A": 24.1, "surface_cell": {"a": 9.66, "b": 10.14, "gamma": 90.0}}}, "values": {"surface_energy_J_per_m2": null, "ionisation_energy_eV": null, "electron_affinity_eV": null}, "ground_state": {"method": "r²SCAN", "program": "dft", "energy_above_hull_meV_per_atom": 28, "magnetic_order": "antiferromagnetic"}, "notes_on_the_results": {"notes": ["More than 3.5 Å below the face, neighbouring atoms move 0.6 Å against each other as the slab relaxes, so it may no longer be a piece of this crystal. So its figures are unreliable, and none is given as a value.", "The cut breaks 12.2 Nb–O (2.13 to 2.15 Å) and 8.2 Mn–O (2.23 to 2.37 Å) bonds per nm², besides 4.1 Mn–O (2.78 Å) contacts, for the two new faces together.", "In r²SCAN+U (U = 1.7 eV on Mn) the crystal has a gap of 0.10 eV. Here it's relaxed and cut without the U, which our slabs keep only for closed shells, or for magnets with a clear gap. The slab's d or f electrons may still have settled in other orbitals than the crystal's, which isn't checked directly.", "The remaining notes are on the crystal's structure and ground state.", "The crystal's relaxation began in space group Immm with 20 atoms in the primitive cell, and didn't keep that symmetry.", "Without a U, the gap in r²SCAN of a compound with moments on an open d shell can be several times too narrow."], "on_the_method": {"known_error": "None applies, since it gives no value."}}, "run_times": {"this_property": ["The learned potential PET-OMat, first guess at the structure, which DFT may not use (40 atoms): 11 s on 4 vCPUs (Intel Xeon).", "The learned potential PET-OMat, screening and relaxations of candidate slabs, 6 runs: from 8 s (at most 96 atoms) to 10 min (at most 200 atoms, 8 faces) on 16 vCPUs, summing to 23 min.", "r²SCAN relaxation in a fixed cell, 6 runs (spin-polarised, cell with vacuum): from 87 s (80 atoms, 8 k-points, 8 steps) to 5.2 min (120 atoms, 9 k-points, 7 steps) on 16 vCPUs, summing to 20 min.", "r²SCAN relaxation in a fixed cell, 2 runs (spin-polarised, cell with vacuum): 19 min (200 atoms, 16 k-points, 10 steps) and 20 min (240 atoms, 12 k-points, 7 steps) on 32 vCPUs (Intel Xeon).", "r²SCAN single point, 8 runs (spin-polarised): from 22 s (80 atoms, 6 k-points, cell with vacuum) to 15 min (160 atoms, 24 k-points, cell with vacuum) on 16 vCPUs, summing to 46 min.", "r²SCAN single point, 2 runs (spin-polarised, cell with vacuum): 13 min (200 atoms, 36 k-points) and 21 min (240 atoms, 24 k-points) on 32 vCPUs (Intel Xeon).", "r²SCAN single point with band energies, 3 runs (spin-polarised): from 8 s (40 atoms, 18 k-points, bands at 1 k-point) to 12 min (120 atoms, 12 k-points, bands at 17 k-points, cell with vacuum) on 16 vCPUs, summing to 12 min.", "HSE06 single point with band energies, 2 runs (40 atoms, 18 k-points, bands at 5 k-points, spin-polarised): 75 s to 4.2 min each on 32 vCPUs (Intel Xeon).", "PBEsol+U single point (40 atoms, 9 k-points, spin-polarised): 16 s on 4 vCPUs (Intel Xeon 6975P-C).", "PBEsol+U search for the lowest filling of the orbitals (40 atoms, 9 k-points, spin-polarised, light settings): 16 min on 4 vCPUs (AMD EPYC).", "PBEsol+U single point (40 atoms, 9 k-points, spin-polarised): 48 s on 4 vCPUs (Intel Xeon 6975P-C).", "HSE06 single point with band energies (40 atoms, 18 k-points, bands at 5 k-points, spin-polarised): 79 s on 32 vCPUs (AMD EPYC).", "HSE06 single point (80 atoms, 6 k-points, spin-polarised, cell with vacuum): 7.2 min on 16 vCPUs (AMD EPYC).", "Together these used 72 vCPU-hours.", "These runs were for 3 cuts of its faces together."]}}